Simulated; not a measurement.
{"formula": "ScInF4", "space_group": "C2/c", "property": "point defect", "of": {"defect": "Sc vacancy"}, "method": {"name": "r²SCAN supercell at one k-point, searched from several starting structures in PBEsol, corrected for its size, and set against HSE06's band edges", "program": "VASP 6.6.1, with our DFT code for the band edges and the permittivity, and pydefect 0.10.1 for the correction"}, "notes": ["Charges from +1 to −3 were calculated, in a supercell of 60 atoms whose images lie 10.3 Å apart. There, at one mean-value k-point, away from Γ, VASP relaxed 29 defect structures with PBEsol, and then, with r²SCAN, the best at each charge that the defect held. A relaxation stops, often at its first step in the second functional, once it is predicted to gain under 4 meV more in the first or 8 meV in the second, and that gain is counted. One that runs out of steps may have up to 50 meV left. The size correction (after Kumagai and Oba) uses a static permittivity of 13 to 39 by axis.", "Only the nearest neighbours are listed, so longer bonds may be left out.", "The remaining notes are on the crystal's structure and ground state.", "The gap of a halide in r²SCAN is typically 25 to 35% too narrow, by our tests."], "caution": "Some of these results are doubtful; see the notes after them.", "structure": {"cell": {"a": 13.426, "b": 5.235, "c": 5.733, "beta": 106.05}, "sites": [["Sc", "4c", 0.25, 0.25, 0], ["In", "4e", 0, 0.2521, 0.25], ["F", "8f", 0.1078, 0.1024, 0.9403], ["F", "8f", 0.2084, 0.4564, 0.6865]], "relaxed_in": "r²SCAN", "starting_structure": "a calculated one from the Alexandria database"}, "values": {"stable_charges": null, "transition_levels": null, "formation_energy_with_fermi_level_at_valence_band_top_eV": null, "formation_energy_with_fermi_level_in_mid_gap_eV": null}, "ground_state": {"method": "r²SCAN", "program": "our DFT code", "energy_above_hull_meV_per_atom": 16, "magnetic_order": "none"}, "notes_on_the_results": {"notes": ["The band edges are HSE06's, by our DFT code, 3.7 eV apart. Aligned by the mean electrostatic potential, HSE06's valence-band top lies 0.20 eV below r²SCAN's, and its conduction-band bottom 0.46 eV above r²SCAN's, whose gap is 3.00 eV with the supercell's settings. Unless it is said below, a deep level stays put while those edges move, so its depth changes by that edge's shift.", "The defect's levels aren't settled, since at a charge of +1 and −1 the whole cell rearranged. Started from the same rearrangement, the perfect supercell gains nothing that matters in PBEsol, so the rearrangement is the defect's own, and reaches too far for this cell.", "The study goes on without counting those runs of the defect, so none of the numbers below is settled. That leaves no calculated state at a charge of +1, though one there may be stable. It may lie far lower, so any formation energy below may be far too high, and any charge beyond those that were calculated is a guess. As the Fermi level rises through the gap, the defect's charge goes from 0 to −1, then −2, then −3. (0/−1) isn't settled: at a charge of 0, its hole might trap itself in so polar a crystal, and no distortion that would trap it was calculated. (−1/−2) isn't settled: it comes out 1.04 eV above the valence-band top and 2.63 eV below the conduction-band bottom, but would move towards the trapped hole's level by as much as that one is too deep. The crossing (−1/−3) doesn't depend on that, and lies 1.33 eV above the valence-band top. (−2/−3) lies 1.61 eV above the valence-band top and 2.06 eV below the conduction-band bottom: its hole traps itself on a single In (one with 2 F neighbours). That comes from the closed shell's own orbital, counted from the band edge, which avoids the self-interaction that spreads such a carrier. This level moves with that edge, so HSE06's shift is no part of its depth. It isn't known whether the defect can turn positive.", "At a charge of −3, its 6 nearest F (at first 2.00 to 2.04 Å away) move by 0.2 to 0.5 Å outwards. At a charge of −1, one F atom nearby moves 1.3 Å away from the site, and then has 2 In at 2.07 to 2.31 Å, while one other F atom moves 1.3 Å away from the site. At a charge of −2 the defect has the trapped hole. 55% of its orbital is on one In, with 7% on another In and 7% on one F nearby. The first In's 2 bonds to F, of 2.23 to 2.34 Å, shorten by between 0.12 and 0.18 Å. The In moves 0.25 Å relative to those neighbours.", "Formation energy, not settled: 0.50 eV with the Fermi level in mid-gap (3.32 eV or less at the valence-band top and −5.01 eV at the conduction-band bottom), under the conditions of growth that favour the defect most, with a chemical potential, counted from the element at 0 K, of −5.78 eV for Sc, in equilibrium with elemental In, solid InF₂ from Alexandria and solid ScF₃ from the Materials Project. Where the energy is below zero, the defect would form until it had moved the Fermi level. These energies put the crystal 16 meV per atom above its competing phases of other formulas, which is within the functional's error, so it is taken as level with them, which narrows the chemical potentials' range or fixes them.", "At a charge of −2 the defect can capture an electron from the conduction-band bottom, which frees 2.06 eV. Its luminescence isn't settled, since its levels aren't, so these numbers are only for information. The atoms then move, by 5.0 amu^½ Å in mass-weighted distance, and give 0.99 eV to phonons, so the emission peaks at 1.07 eV. Of that relaxation, 0.33 eV is the correction for the cell's size, mostly for the ions' polarisation beyond it. The motion and its forces are only those within the cell. By the forces that set off that motion, the phonons' mean energy is 42 meV, and so the Huang–Rhys factor is 23. That makes the band 0.48 eV wide at half its height in the cold, and 0.59 eV at 300 K. The two states' parabolas cross 0.29 eV up, which is the classical barrier to capture without light. Any error in HSE06's gap passes into these energies.", "At a charge of +1 and −1 at least one starting structure didn't settle, or rearranged the whole cell, and is left out. At a charge of −1 or above, the vacancy's holes can bond the anions around it in many ways. So further starting structures brought those anions together, or moved one towards the empty site. The most promising new structures, if any, were also relaxed in r²SCAN, and count where it finds them clearly lower. A still lower one isn't ruled out.", "These further numbers aren't settled. A state at a charge of 0 isn't counted, since this method can't put a further, loosely held hole on the same footing as the trapped first one. States at a charge of +1 and −1 aren't counted, since the whole cell rearranged. If they are counted, then by r²SCAN's own states, at +1, 0, −1, −2 and −3, without the trapped one, the metastable (0/−1) lies 0.37 eV above the valence-band top, (+1/−1) lies 0.66 eV above the valence-band top and (−1/−3) lies 1.52 eV above the valence-band top."], "on_the_method": {"known_error": "This sort of defect wasn't checked systematically, but donors' levels deeper than 0.1 eV were 0.4 eV from measured ones on average, and anion vacancies' 0.6 eV; formation energies were 0.5 eV off for Schottky and Frenkel pairs, nearly all in halides, and a like calculation of neutral oxygen vacancies was 0.8 eV off."}}, "run_times": {"this_property": ["Our DFT code, r²SCAN single point (12 atoms, 48 k-points): 6 s on 4 vCPUs (AMD EPYC).", "Our DFT code, HSE06 single point with band energies (12 atoms, 48 k-points, bands at 2 k-points): 67 s on 16 vCPUs (AMD EPYC).", "Our DFT code, r²SCAN single point with band energies (12 atoms, 100 k-points, bands at 4 k-points): 9 s on 4 vCPUs (AMD EPYC).", "Our DFT code, r²SCAN DFPT Γ-point phonons, permittivity and Born charges with their ground state (12 atoms, 75 k-points, further k-points of its own for the field's response): 51 s on 16 vCPUs (AMD EPYC).", "pydefect, finite-size charge corrections, 39 runs: 2 to 5 s each on 4 vCPUs, summing to 94 s.", "Its runs, timed or not, include those on the perfect crystal, and any on an element, but not those behind its hull of competing phases."]}}